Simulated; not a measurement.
{"formula": "In12Ga2Sn5", "space_group": "C2/m", "property": "electric field gradients and quadrupole couplings", "method": {"name": "r²SCAN", "program": "dft", "known_error": "In our tests on 74 crystals, 83 quadrupole couplings of various elements lay typically 10% from the measured ones, and within 25% four times in five, though small ones can be far off."}, "notes": ["The gradients are for atoms at rest. Vzz is the tensor's principal value of largest size. A coupling is the size of eQVzz/h, for the isotope's tabulated quadrupole moment Q (Stone, IAEA, INDC(NDS)-0833, 2021). A site's number counts its element's sites in the structure's order.", "Spin–orbit coupling is left out, which can move the gradients at and beside In and Sn. In our tests it moved some heavy elements' by next to nothing, and Bi's in Bi₂Se₃ by over half.", "The remaining notes are on the crystal's structure and ground state.", "r²SCAN puts grey tin, the reference for Sn, about 0.1 eV per atom too far below white tin, the metal (against the real difference in Mehl et al., arXiv:2010.07168). So a metal's formation energy can be about 0.1 eV too high for each Sn atom, as our fit to measured intermetallics also finds, with a wide scatter. That changes its energy above the hull only where elemental Sn is a competing phase."], "caution": "Some of these results are doubtful; see the notes after them.", "values": {"sites": {"In1": {"Vzz_1e21_V_per_m2": -2.67, "asymmetry": 0.47, "isotope": "115In", "quadrupole_coupling_size_MHz": 49.8, "highest_NQR_line_MHz": 8.15}, "In2": {"Vzz_1e21_V_per_m2": 3.22, "asymmetry": 0.75, "isotope": "115In", "quadrupole_coupling_size_MHz": 60.1, "highest_NQR_line_MHz": 9.54}, "In3": {"Vzz_1e21_V_per_m2": 5.4, "asymmetry": 0.62, "isotope": "115In", "quadrupole_coupling_size_MHz": 101, "highest_NQR_line_MHz": 16.3}, "In4": {"Vzz_1e21_V_per_m2": 6.86, "asymmetry": 0.82, "isotope": "115In", "quadrupole_coupling_size_MHz": 128, "highest_NQR_line_MHz": 20.1}, "Ga": {"Vzz_1e21_V_per_m2": 3.2, "asymmetry": 0.52, "Vzz_axis": "at 90° to its shortest bond (to Ga)", "isotope": "69Ga", "quadrupole_coupling_size_MHz": 13.2, "highest_NQR_line_MHz": 6.89}, "Sn1": {"Vzz_1e21_V_per_m2": -9.27, "asymmetry": 0.44}, "Sn2": {"Vzz_1e21_V_per_m2": -4.93, "asymmetry": 0.44}, "Sn3": {"Vzz_1e21_V_per_m2": -3.49, "asymmetry": 0.57}}}, "structure": {"cell": {"a": 15.967, "b": 7.233, "c": 8.91, "beta": 98.83}, "sites": [["In", "4i", 0.04, 0, 0.1871], ["In", "4i", 0.475, 0, 0.3096], ["In", "8j", 0.1475, 0.2747, 0.4811], ["In", "8j", 0.1617, 0.2098, 0.8789], ["Ga", "4g", 0, 0.3142, 0], ["Sn", "2c", 0, 0, 0.5], ["Sn", "4i", 0.2335, 0, 0.2724], ["Sn", "4i", 0.3472, 0, 0.8428]], "relaxed_in": "r²SCAN", "starting_structure": "a calculated one from the Alexandria database"}, "ground_state": {"method": "r²SCAN", "program": "dft", "energy_above_hull_meV_per_atom": 79, "magnetic_order": "none"}, "notes_on_the_results": {"notes": ["By Löwdin's projections, Ga's p orbital along the axis of Vzz holds 0.68 electrons, and the two across it 0.71 each on average. These counts move charge from anions to cations, so they compare only between sites with like neighbours, and to about 0.03 electron. In our tests an imbalance of under 0.2 electron followed the gradient poorly.", "At In1, In2, In3, In4, Sn1, Sn2 and Sn3, a coarser mesh of k-points may change the gradient by up to a quarter, or by 0.04 × 10²¹ V/m² where it is small.", "Where the asymmetry is near 1, Vzz's sign and axis say little."]}, "run_times": {"this_property": ["r²SCAN single point with electric field gradients, 2 runs (19 atoms): 26 s (392 k-points) and 32 s (192 k-points) on 16 vCPUs.", "r²SCAN single point (19 atoms, 192 k-points): 38 s on 16 vCPUs (Intel Xeon).", "Together these used 26 vCPU-minutes."]}}